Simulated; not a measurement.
{"formula": "Ba4InTe5", "space_group": "I4", "property": "electric field gradients and quadrupole couplings", "method": {"name": "r²SCAN+rVV10", "program": "dft", "known_error": "In our tests on 74 crystals, none a known magnet or with a U, 83 quadrupole couplings lay typically 10% from the measured ones, but small ones can be far off, and in four salts with nearly degenerate d orbitals Fe's Mössbauer splittings were mostly 1.6 to 3 times too large."}, "notes": ["The gradients are for atoms at rest. Vzz is the tensor's principal value of largest size. A coupling is the size of eQVzz/h, for the isotope's tabulated quadrupole moment Q (Stone, IAEA, INDC(NDS)-0833, 2021). A site's number counts its element's sites in the structure's order.", "Spin–orbit coupling is left out, which can move the gradients at and beside In and Te. In our tests it moved some heavy elements' by next to nothing, and Bi's in Bi₂Se₃ by over half.", "The gradients are those of the magnetic state, whose order, uneven filling of the orbitals or slight distortion can give a site a gradient or an asymmetry that the structure's symmetry forbids. Where it makes a site's atoms differ, the largest is given. An NQR line leaves out the hyperfine field of that order, which would split it.", "The remaining notes are on the crystal's structure and ground state.", "r²SCAN+rVV10 can choose the wrong magnetic order, or give one to a crystal that really has none."], "caution": "The crystal's structure or ground state is in some doubt; see the notes after the results.", "structure": {"cell": {"a": 10.897, "c": 6.958}, "sites": [["Ba", "8c", 0.0974, 0.3, 0], ["In", "2a", 0, 0, 0.4606], ["Te", "2a", 0, 0, 0.0353], ["Te", "8c", 0.0958, 0.2869, 0.5004]], "relaxed_in": "r²SCAN+rVV10", "starting_structure": "a calculated one from the Alexandria database"}, "values": {"sites": {"Ba": {"Vzz_1e21_V_per_m2": 2.1, "asymmetry": 0.68, "isotope": "137Ba", "quadrupole_coupling_size_MHz": 12.0, "highest_NQR_line_MHz": 6.44}, "In": {"Vzz_1e21_V_per_m2": -5.37, "asymmetry": 0.0, "Vzz_axis": "along c (towards a neighbouring Te)", "isotope": "115In", "quadrupole_coupling_size_MHz": 100, "highest_NQR_line_MHz": 16.7}, "Te1": {"Vzz_1e21_V_per_m2": 34.4, "asymmetry": 0.0}, "Te2": {"Vzz_1e21_V_per_m2": 15.5, "asymmetry": 0.05}}}, "ground_state": {"method": "r²SCAN+rVV10", "program": "dft", "energy_above_hull_meV_per_atom": 96, "magnetic_order": "antiferromagnetic"}, "notes_on_the_results": {"notes": ["By Löwdin's projections, In's p orbital along the axis of Vzz holds 0.49 electrons, and the two across it 0.46 each on average. These counts move charge from anions to cations, so they compare only between sites with like neighbours, and to about 0.03 electron. In our tests an imbalance of under 0.2 electron followed the gradient poorly.", "The remaining notes are on the crystal's structure and ground state.", "The ground state's band edges weren't searched for again with spin–orbit coupling, so its gap with that may be too wide.", "In r²SCAN+rVV10, a gap as narrow as this crystal's is often half the real one, or less."]}, "run_times": {"this_property": ["r²SCAN+rVV10 single point with electric field gradients (20 atoms, 60 k-points, spin-polarised): 4.0 min on 16 vCPUs (Intel Xeon).", "r²SCAN+rVV10 single point (20 atoms, 60 k-points, spin-polarised): 3.3 min on 16 vCPUs (AMD EPYC).", "Together these used 1.9 vCPU-hours."]}}